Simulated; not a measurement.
{"material": "amorphous SiO₂/largely crystalline HfO₂ with an oxide layer of 75% Ce and 25% Nb", "family": "dipole layers between amorphous silica and largely crystalline hafnia", "design": {"dopant": "Nb", "codopant": "Ce", "share": 75}, "added_cations_1e14_per_cm2": {"Ce": 5.44, "Nb": 1.81}, "method": "Learned potentials made this structure. NEP89 quenched the two films, and PET-MAD relaxed them, and then, with every mass set to 25 u, melted the middle of the stack at 5000 K, held it at 3200 K for 4.5 ps, cooled it to 1400 K in 9 ps and then to 100 K, and relaxed it. r²SCAN at 500 eV (PAW, Γ point, dipole correction) then relaxed it for up to 12 steps, towards 0.12 eV/Å. Atoms tagged 0 stayed where the potentials put them, and those tagged 2 moved as one body. The undoped stacks' and crystalline oxides' values were calculated beforehand in the DFT code, with the same PAW files. A threshold shift is the vacuum step of a blank, which is the same stack with a layer of HfO₂, less this stack's.", "check_against_measurements": "This method missed its check: for six elements, differences between mean shifts were 0.32 V off, where 0.25 was allowed and predicting no change gives 0.44. That supports a large change's direction, and not its size. The other quantities are unchecked. No measured shift was compared for Ce. No measured shift was compared for Nb.", "limits": "There is no silicon channel, gate metal or fixed charge, and the layer was put at the interface by hand. The potentials have no explicit long-range electrostatics. PET-MAD's energies favour large dipoles more than r²SCAN's do, so it probably exaggerates differences between layers. The slab's free faces can set its gap. The melt's height is fixed by an assumed volume for each oxide, which the added thickness mostly repeats.", "note": "This is one small glass. Its step scatters from glass to glass by 0.6 to 1.2 V, depending on the layer, so only the mean of many is a prediction. A state's shares are as the DFT code divides it among the atoms, and another division would give other shares.", "zero_of_the_shifts": "The blank only adds HfO₂ to HfO₂, which should shift nothing, yet its vacuum step lies 0.26 ± 0.05 V from that of the stack with no layer, for an unknown cause. So the zero of these shifts is unsure by about that much, and those from the blank were mostly more negative than the measured ones.", "threshold_shift_of_all_cells_V": {"mean": -0.548, "standard_error": 0.058, "cells": 121, "mean_from_the_stack_with_no_layer": -0.285}, "r2SCAN": {"vacuum_step_hafnia_less_silica_eV": -1.943, "slab_gap_eV": 1.125, "highest_filled_state_shares": {"O": 0.94, "Si": 0.04, "Hf": 0.0, "Ce": 0.02, "Nb": 0.0}, "lowest_empty_state_shares": {"O": 0.04, "Si": 0.0, "Hf": 0.0, "Ce": 0.96, "Nb": 0.0}, "threshold_shift_V": 0.526, "largest_force_left_eV_per_angstrom": 0.084, "dopants": {"Ce": {"effective_coordination_number": 4.41, "oxygen_bond_angstrom": 2.2, "share_of_its_oxygens_on_Si": 0.17, "share_of_its_oxygens_on_Hf": 0.57}, "Nb": {"effective_coordination_number": 4.89, "oxygen_bond_angstrom": 1.941, "share_of_its_oxygens_on_Si": 0.18, "share_of_its_oxygens_on_Hf": 0.45}}, "Si_O_Si_bridges": 44, "oxygens_on_one_Si": 8, "O_O_bonds": 0}, "structure_from_the_learned_potentials": {"cell_angstrom": [10.5, 10.5, 30.0], "elements": "O O O O O O Si O O O O O Si Si O O Si O O Si O O Si Si O O O Si O Si Si O O O O O Si O O O Si O O Si Si Si O Si Si Si Si Si O O Si Si O O O O O Si O O Si O O O O O O O Hf O Hf Hf O Hf Hf Hf O Hf O O O O O O O Hf Hf O Hf Hf O O O O Hf O O O Hf O O O O Hf O O O O O Hf O O O Hf Hf Hf O Hf O O O Hf Hf O O O O O O O O O O Hf Hf O O O Hf O O Ce Nb O O Ce O O O O O Ce O O O O Ce Ce O O Ce O O Nb O", "tags": "1101110100001111010000111111010101100110101000101111100111111001100000012111212122221221212121112122112121121112211121111222212211221222212111221111111111111111111111111", "positions_angstrom": [[7.725, 4.567, 10.843], [10.001, 7.631, 14.622], [5.738, 10.232, 6.462], [1.551, 0.812, 14.178], [9.183, 4.303, 20.718], [9.64, 2.819, 11.186], [6.43, 6.566, 7.69], [4.415, 5.062, 13.967], [1.25, 0.537, 7.575], [0.655, 1.933, 5.455], [3.642, 8.702, 6.9], [6.142, 5.999, 9.212], [4.38, 4.15, 12.638], [4.123, 8.396, 10.429], [10.039, 1.195, 9.196], [1.952, 9.576, 16.122], [0.728, 7.141, 8.091], [1.92, 1.882, 9.902], [9.621, 7.134, 5.545], [8.644, 1.46, 8.43], [10.139, 5.967, 7.849], [3.02, 0.403, 5.782], [3.265, 5.812, 14.844], [6.864, 7.307, 15.172], [7.856, 9.012, 12.657], [7.191, 2.12, 11.781], [9.471, 7.239, 11.739], [1.476, 4.515, 12.928], [0.461, 9.756, 5.35], [6.918, 9.732, 13.774], [0.999, 1.764, 8.612], [3.996, 7.6, 11.82], [2.16, 6.698, 7.439], [0.841, 7.282, 9.762], [5.911, 0.294, 13.106], [4.944, 6.432, 6.976], [1.363, 0.512, 5.959], [7.767, 2.497, 9.289], [1.458, 8.014, 12.358], [7.773, 0.113, 8.203], [4.305, 0.152, 9.906], [8.379, 9.39, 6.033], [5.192, 4.816, 11.408], [7.14, 9.61, 7.09], [4.124, 10.233, 6.84], [3.674, 7.267, 7.611], [4.992, 2.708, 13.057], [10.28, 2.947, 6.44], [0.533, 7.036, 11.363], [8.03, 7.41, 12.463], [2.987, 8.144, 12.977], [8.119, 3.006, 10.794], [5.39, 9.4, 10.141], [0.056, 8.493, 7.496], [9.87, 8.713, 6.043], [5.739, 1.589, 12.164], [5.857, 3.78, 17.243], [10.212, 0.026, 12.448], [3.221, 7.356, 14.364], [10.065, 0.785, 16.131], [1.854, 5.204, 14.329], [9.252, 5.818, 6.492], [8.962, 2.128, 6.978], [3.058, 9.686, 10.437], [6.465, 5.554, 10.724], [9.746, 4.379, 5.849], [3.961, 7.389, 9.206], [6.796, 8.162, 7.754], [7.65, 5.815, 6.898], [4.055, 0.388, 8.333], [0.745, 3.134, 7.755], [4.791, 1.36, 10.845], [5.148, 6.728, 23.12], [10.428, 0.192, 18.971], [6.98, 1.017, 20.321], [10.4, 2.787, 20.309], [5.147, 2.844, 24.594], [10.313, 6.121, 20.37], [3.397, 4.14, 24.224], [1.845, 5.539, 17.913], [1.648, 2.845, 24.596], [6.898, 9.391, 24.221], [10.398, 0.361, 22.835], [6.897, 2.89, 22.639], [10.384, 5.87, 18.46], [5.15, 8.096, 24.591], [5.147, 0.036, 24.646], [9.769, 2.836, 18.404], [3.395, 2.889, 22.639], [3.401, 3.754, 20.458], [3.397, 9.391, 24.221], [2.423, 7.566, 18.576], [6.895, 4.14, 24.223], [1.227, 9.126, 18.209], [6.054, 8.557, 14.492], [1.535, 3.773, 17.095], [3.397, 0.362, 22.832], [8.005, 10.327, 14.829], [8.645, 6.726, 23.121], [10.401, 8.141, 22.635], [1.082, 6.655, 16.42], [8.947, 1.396, 21.04], [10.398, 9.388, 24.222], [1.663, 1.66, 20.98], [3.398, 5.613, 22.834], [8.809, 5.16, 16.465], [3.718, 2.333, 19.142], [1.647, 6.726, 23.119], [7.204, 2.869, 19.558], [3.337, 9.66, 13.395], [7.855, 7.897, 16.347], [8.648, 8.095, 24.592], [8.647, 0.037, 24.65], [5.221, 5.702, 17.64], [5.197, 4.231, 21.014], [3.618, 5.236, 19.038], [10.398, 2.888, 22.642], [7.095, 4.604, 20.715], [10.124, 9.797, 20.711], [3.275, 0.473, 20.17], [4.517, 9.366, 20.252], [5.148, 1.477, 23.121], [3.398, 8.14, 22.637], [1.647, 5.286, 24.647], [5.147, 5.286, 24.648], [8.006, 3.719, 17.672], [1.647, 1.476, 23.123], [8.649, 2.846, 24.596], [7.015, 5.414, 18.882], [5.131, 1.283, 21.052], [8.644, 5.286, 24.65], [6.896, 5.612, 22.834], [1.675, 6.694, 21.075], [6.901, 8.141, 22.636], [1.647, 8.095, 24.59], [6.9, 0.364, 22.833], [1.648, 0.036, 24.649], [3.332, 7.749, 20.387], [10.396, 4.14, 24.225], [1.869, 9.443, 20.483], [5.108, 6.863, 21.045], [5.355, 7.527, 18.485], [8.649, 1.478, 23.124], [10.395, 5.613, 22.836], [4.895, 0.024, 15.967], [8.327, 10.378, 17.034], [9.743, 6.876, 16.304], [7.54, 1.936, 16.818], [8.069, 9.646, 20.485], [6.631, 8.03, 19.995], [10.04, 8.734, 17.11], [6.531, 0.222, 18.568], [2.557, 0.222, 18.305], [10.288, 8.128, 19.726], [0.9, 5.531, 11.805], [5.138, 1.751, 17.199], [0.571, 3.256, 13.264], [3.195, 1.823, 15.97], [2.834, 3.902, 12.212], [7.706, 6.665, 13.896], [1.15, 1.858, 17.054], [0.799, 1.693, 11.846], [3.462, 5.616, 16.444], [8.366, 6.612, 21.008], [10.434, 9.781, 14.341], [5.903, 6.27, 15.884], [1.332, 4.282, 20.107], [3.158, 0.047, 15.119], [6.861, 6.92, 11.469]]}, "structure_after_r2SCAN": {"cell_angstrom": [10.5, 10.5, 30.0], "elements": "O O O O O O Si O O O O O Si Si O O Si O O Si O O Si Si O O O Si O Si Si O O O O O Si O O O Si O O Si Si Si O Si Si Si Si Si O O Si Si O O O O O Si O O Si O O O O O O O Hf O Hf Hf O Hf Hf Hf O Hf O O O O O O O Hf Hf O Hf Hf O O O O Hf O O O Hf O O O O Hf O O O O O Hf O O O Hf Hf Hf O Hf O O O Hf Hf O O O O O O O O O O Hf Hf O O O Hf O O Ce Nb O O Ce O O O O O Ce O O O O Ce Ce O O Ce O O Nb O", "tags": "1101110100001111010000111111010101100110101000101111100111111001100000012111212122221221212121112122112121121112211121111222212211221222212111221111111111111111111111111", "positions_angstrom": [[7.761, 4.688, 10.819], [9.943, 7.89, 14.494], [5.738, 10.232, 6.462], [1.588, 1.08, 14.021], [9.062, 4.841, 20.559], [9.686, 2.967, 11.097], [6.43, 6.566, 7.69], [4.362, 5.184, 13.987], [1.25, 0.537, 7.575], [0.655, 1.933, 5.455], [3.642, 8.702, 6.9], [6.142, 5.999, 9.212], [4.334, 4.305, 12.632], [4.146, 8.44, 10.392], [10.044, 1.207, 9.201], [1.962, 9.899, 16.012], [0.728, 7.141, 8.091], [1.947, 1.926, 9.878], [9.621, 7.134, 5.545], [8.644, 1.46, 8.43], [10.139, 5.967, 7.849], [3.02, 0.403, 5.782], [3.227, 6.027, 14.8], [6.829, 7.563, 15.103], [7.825, 9.209, 12.58], [7.2, 2.321, 11.786], [9.467, 7.448, 11.7], [1.42, 4.702, 12.941], [0.461, 9.756, 5.35], [6.912, 9.955, 13.694], [0.999, 1.764, 8.612], [3.998, 7.7, 11.813], [2.16, 6.698, 7.439], [0.848, 7.357, 9.74], [5.888, 0.477, 13.02], [4.944, 6.432, 6.976], [1.363, 0.512, 5.959], [7.782, 2.524, 9.286], [1.451, 8.222, 12.289], [7.773, 0.113, 8.203], [4.349, 0.195, 9.891], [8.379, 9.39, 6.033], [5.206, 4.958, 11.444], [7.14, 9.61, 7.09], [4.124, 10.233, 6.84], [3.674, 7.267, 7.611], [4.91, 2.831, 12.981], [10.28, 2.947, 6.44], [0.523, 7.21, 11.336], [8.019, 7.607, 12.401], [2.977, 8.337, 12.906], [8.15, 3.128, 10.749], [5.422, 9.436, 10.114], [0.056, 8.493, 7.496], [9.87, 8.713, 6.043], [5.736, 1.768, 12.084], [5.728, 4.18, 17.146], [10.169, 0.238, 12.417], [3.194, 7.552, 14.292], [10.019, 1.183, 15.945], [1.815, 5.39, 14.337], [9.252, 5.818, 6.492], [8.962, 2.128, 6.978], [3.097, 9.745, 10.428], [6.488, 5.655, 10.731], [9.746, 4.379, 5.849], [3.961, 7.389, 9.206], [6.796, 8.162, 7.754], [7.65, 5.815, 6.898], [4.055, 0.388, 8.333], [0.745, 3.134, 7.755], [4.847, 1.46, 10.748], [5.008, 7.295, 22.962], [10.214, 0.639, 18.749], [6.864, 1.527, 20.203], [10.283, 3.344, 20.147], [5.007, 3.411, 24.436], [10.158, 6.68, 20.212], [3.258, 4.707, 24.066], [1.759, 6.031, 17.844], [1.508, 3.412, 24.438], [6.759, 9.958, 24.063], [10.258, 0.929, 22.677], [6.758, 3.458, 22.481], [10.25, 6.402, 18.299], [5.01, 8.664, 24.434], [5.008, 0.604, 24.488], [9.657, 3.295, 18.243], [3.256, 3.457, 22.481], [3.298, 4.277, 20.328], [3.258, 9.958, 24.063], [2.302, 8.077, 18.444], [6.756, 4.708, 24.066], [1.088, 9.606, 18.035], [6.033, 8.829, 14.455], [1.505, 4.218, 17.097], [3.258, 0.93, 22.674], [7.995, 10.591, 14.73], [8.506, 7.294, 22.964], [10.261, 8.708, 22.477], [1.035, 7.051, 16.291], [8.844, 1.936, 20.875], [10.258, 9.955, 24.065], [1.498, 2.185, 20.815], [3.259, 6.18, 22.677], [8.754, 5.488, 16.319], [3.608, 2.848, 19.018], [1.508, 7.294, 22.961], [7.091, 3.361, 19.44], [3.345, 9.852, 13.324], [7.822, 8.15, 16.277], [8.508, 8.663, 24.435], [8.508, 0.604, 24.493], [5.141, 6.138, 17.569], [5.085, 4.758, 20.887], [3.53, 5.812, 18.988], [10.259, 3.455, 22.484], [6.98, 5.132, 20.583], [10.008, 10.343, 20.558], [3.118, 1.004, 20.005], [4.341, 9.892, 19.99], [5.009, 2.045, 22.963], [3.259, 8.707, 22.479], [1.508, 5.853, 24.489], [5.008, 5.854, 24.49], [7.889, 4.13, 17.548], [1.508, 2.044, 22.965], [8.509, 3.413, 24.438], [6.923, 5.858, 18.721], [4.999, 1.789, 20.897], [8.504, 5.854, 24.492], [6.756, 6.18, 22.676], [1.516, 7.238, 20.923], [6.762, 8.708, 22.478], [1.508, 8.662, 24.432], [6.76, 0.932, 22.676], [1.509, 0.603, 24.491], [3.186, 8.273, 20.252], [10.257, 4.708, 24.068], [1.706, 9.978, 20.332], [4.988, 7.439, 20.878], [5.342, 8.026, 18.249], [8.51, 2.045, 22.967], [10.256, 6.18, 22.678], [4.878, 0.446, 15.835], [8.289, 10.841, 16.919], [9.675, 7.192, 16.205], [7.44, 2.354, 16.659], [7.948, 10.162, 20.431], [6.513, 8.598, 19.815], [9.981, 9.17, 16.86], [6.486, 0.67, 18.467], [2.346, 0.773, 18.151], [10.109, 8.657, 19.564], [0.864, 5.719, 11.828], [5.026, 2.19, 17.04], [0.5, 3.46, 13.279], [3.125, 2.187, 15.813], [2.777, 4.085, 12.212], [7.66, 6.898, 13.843], [1.066, 2.347, 16.796], [0.849, 1.897, 11.82], [3.394, 5.955, 16.41], [8.205, 7.147, 20.843], [10.388, 10.01, 14.264], [5.827, 6.553, 15.785], [1.219, 4.829, 19.918], [3.136, 0.355, 14.972], [6.878, 7.057, 11.407]]}, "run_times": ["melt and quench of 2 cells with the learned potential PET-MAD, 64 runs (169 atoms): 2,095 to 5,695 s each on 4 vCPUs (AMD EPYC, Intel Xeon).", "r²SCAN relaxation, 127 runs (169 atoms): 546 to 6,864 s each on 16 vCPUs (AMD EPYC, Intel Xeon).", "HSE06 single point, 4 runs (169 atoms): 672 to 1,962 s each on 16 vCPUs (AMD EPYC, Intel Xeon).", "r²SCAN relaxation, with no result as it passed its time limit: 21,604 s on 16 vCPUs (Intel Xeon)."]}